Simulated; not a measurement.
{"formula": "Cs2KInAs2", "space_group": "Ibam", "property": "electric field gradients and quadrupole couplings", "method": {"name": "r²SCAN+rVV10", "program": "dft", "known_error": "In our tests on 74 crystals, 83 quadrupole couplings of various elements lay typically 10% from the measured ones, and within 25% four times in five, though small ones can be far off."}, "notes": ["The gradients are for atoms at rest. Vzz is the tensor's principal value of largest size. A coupling is the size of eQVzz/h, for the isotope's tabulated quadrupole moment Q (Stone, IAEA, INDC(NDS)-0833, 2021).", "Spin–orbit coupling is left out, which can move the gradients at and beside In. In our tests it moved some heavy elements' by next to nothing, and Bi's in Bi₂Se₃ by over half.", "The remaining notes are on the crystal's structure and ground state.", "The gap in r²SCAN+rVV10 is typically 20 to 30% too narrow, by our tests."], "values": {"sites": {"Cs": {"Vzz_1e21_V_per_m2": -8.27, "asymmetry": 0.52, "isotope": "133Cs", "quadrupole_coupling_size_MHz": 0.686, "highest_NQR_line_MHz": 0.143}, "K": {"Vzz_1e21_V_per_m2": -2.98, "asymmetry": 0.72, "isotope": "39K", "quadrupole_coupling_size_MHz": 4.34, "highest_NQR_line_MHz": 2.35}, "In": {"Vzz_1e21_V_per_m2": 0.54, "asymmetry": 0.63, "isotope": "115In", "quadrupole_coupling_size_MHz": 10.2, "highest_NQR_line_MHz": 1.64}, "As": {"Vzz_1e21_V_per_m2": -16.2, "asymmetry": 0.06, "Vzz_axis": "at 88° to its shortest bond (to In)", "isotope": "75As", "quadrupole_coupling_size_MHz": 122, "highest_NQR_line_MHz": 61.1}}}, "structure": {"cell": {"a": 7.565, "b": 16.085, "c": 7.07}, "sites": [["Cs", "8j", 0.2511, 0.3241, 0], ["K", "4a", 0, 0, 0.25], ["In", "4b", 0.5, 0, 0.25], ["As", "8j", 0.193, 0.5928, 0]], "relaxed_in": "r²SCAN+rVV10", "starting_structure": "a calculated one from the Open Quantum Materials Database"}, "ground_state": {"method": "r²SCAN+rVV10", "program": "dft", "energy_above_hull_meV_per_atom": 0, "magnetic_order": "none"}, "notes_on_the_results": {"notes": ["Among the atoms of As, Vzz lies along 2 different directions.", "By Löwdin's projections, As's p orbital along the axis of Vzz holds 1.54 electrons, and the two across it 1.24 each on average. These counts move charge from anions to cations, so they compare only between sites with like neighbours, and to about 0.03 electron. In our tests such counts followed large changes of a gradient, but not always those of about 10%."]}, "run_times": {"this_property": ["r²SCAN+rVV10 single point with electric field gradients (12 atoms, 96 k-points): 18 s on 4 vCPUs (AMD EPYC).", "r²SCAN+rVV10 single point (12 atoms, 96 k-points): 30 s on 4 vCPUs (AMD EPYC).", "Together these used 3.2 vCPU-minutes."]}}